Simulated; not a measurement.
{"formula": "Cu2HfTeSeS", "space_group": "C2/m", "property": "phonon spectrum", "method": {"name": "harmonic phonons by finite displacements in r²SCAN", "program": "The DFT code for the forces and phonopy 4.13 for the interpolation, with our own scripts for the force constants and sums", "known_error": "In our tests of r²SCAN on insulators without moments, the highest optical frequency at Γ, without any longitudinal shift, was typically 1.3% from the measured one (91 crystals) and the entropy at 298 K 1.2% (62), with nine in ten within about 6 and 4%, but one soft polar mode was 30% too low."}, "notes": ["The force constants are from frozen waves at 6 distinct wavevectors, on a superlattice that is at least 7 Å across.", "The LO–TO splitting is from Born charges and ε∞ found by perturbation theory with r²SCAN.", "The optical frequencies at Γ are without the shift of the longitudinal modes.", "On a superlattice under 10 Å across the displacements may be off by 5% or more, since it has few of the long waves on which they rest.", "The sums over the modes are given whether or not the crystal survives to each temperature, and leave out anharmonicity and thermal expansion.", "An instability between the calculated wavevectors could be missed, as could a weak one to a uniform strain.", "The Debye temperature is that of a Debye spectrum with the same mean frequency, and can lie far from the usual one, which rests on the sound waves.", "The dispersion's lines are in the reciprocal axes of the conventional cell, and run from Γ up to the wave that doubles the primitive cell. A point with * is interpolated, which is least sure for the lowest branches, and can make a real mode imaginary. At ζ = 0 the longitudinal modes have their shift for that direction. On a superlattice under 10 Å across, a low mode with * can be off by half or more, as one was in our test of HfVGe.", "Wavevectors q are in the reciprocal axes of the conventional cell.", "The values leave out spin–orbit coupling.", "The remaining notes are on the crystal's structure and ground state.", "r²SCAN puts Cu's and Ag's filled d levels too high, so such a compound's gap is typically 0.6 to 1.1 eV too narrow, and can close."], "structure": {"cell": {"a": 19.319, "b": 3.925, "c": 7.222, "beta": 99.31}, "sites": [["Cu", "4i", 0.0424, 0, 0.163], ["Cu", "4i", 0.2896, 0, 0.5751], ["Hf", "4i", 0.3616, 0, 0.9511], ["Te", "4i", 0.2512, 0, 0.2176], ["Se", "4i", 0.4174, 0, 0.6542], ["S", "4i", 0.0811, 0, 0.8711]], "relaxed_in": "r²SCAN", "starting_structure": "a calculated one from the Open Quantum Materials Database"}, "values": {"has_imaginary_modes": false, "highest_frequency_cm-1": 315, "optical_frequencies_at_gamma_cm-1": [43, 59, 61, 67, 82, 83, 88, 95, 96, 111, 118, 119, 124, 129, 131, 139, 150, 150, 154, 181, 182, 192, 194, 194, 198, 234, 235, 240, 263, 275, 276, 308, 308], "highest_longitudinal_frequency_at_gamma_cm-1": 315, "frequencies_at_zone_boundary_cm-1": {"q = (1, 0, 0)": [22, 23, 36, 45, 59, 60, 70, 80, 83, 88, 88, 96, 107, 110, 123, 124, 129, 135, 139, 150, 150, 157, 181, 183, 192, 194, 196, 197, 235, 236, 240, 264, 274, 276, 308, 313], "q = (1, 0, 1/2)": [26, 33, 37, 56, 57, 62, 70, 80, 81, 85, 88, 96, 112, 115, 118, 126, 129, 131, 142, 144, 149, 157, 176, 184, 192, 194, 199, 199, 236, 236, 240, 266, 274, 276, 307, 309], "q = (0, 0, 1/2)": [26, 26, 40, 53, 58, 63, 64, 80, 84, 88, 90, 96, 107, 118, 121, 124, 129, 135, 139, 144, 149, 156, 176, 183, 192, 194, 198, 201, 233, 237, 240, 264, 275, 276, 306, 312], "q = (1/2, 1/2, 0)": [61, 63, 73, 74, 75, 85, 95, 101, 102, 104, 104, 110, 111, 123, 125, 125, 126, 130, 135, 139, 149, 149, 181, 181, 191, 194, 200, 200, 234, 236, 239, 261, 299, 300, 302, 304], "q = (1/2, 1/2, 1/2)": [62, 65, 70, 75, 76, 86, 86, 88, 94, 97, 101, 115, 115, 120, 124, 126, 131, 132, 133, 139, 161, 161, 176, 177, 191, 194, 200, 200, 235, 236, 239, 261, 299, 300, 302, 304]}, "dispersion_cm-1": {"(ζ, 0, 0)": {"ζ = 0": [0, 0, 0, 43, 59, 61, 67, 82, 83, 88, 95, 95, 112, 118, 119, 124, 129, 131, 139, 150, 150, 156, 182, 183, 192, 194, 195, 198, 235, 237, 240, 263, 275, 276, 308, 314], "ζ = 1/2*": [14, 15, 34, 40, 52, 60, 75, 82, 83, 88, 91, 96, 108, 113, 122, 125, 129, 133, 139, 150, 150, 157, 182, 183, 192, 194, 195, 198, 235, 237, 240, 264, 274, 276, 308, 313], "ζ = 1": [22, 23, 36, 45, 59, 60, 70, 80, 83, 88, 88, 96, 107, 110, 123, 124, 129, 135, 139, 150, 150, 157, 181, 183, 192, 194, 196, 197, 235, 236, 240, 264, 274, 276, 308, 313]}, "(0, ζ, 0)": {"ζ = 0": [0, 0, 0, 43, 61, 61, 67, 82, 83, 91, 95, 95, 111, 118, 119, 129, 131, 133, 139, 150, 150, 154, 181, 182, 192, 194, 195, 198, 234, 235, 240, 263, 276, 300, 308, 308], "ζ = 1/2*": [62, 62, 74, 74, 75, 85, 95, 101, 103, 104, 104, 110, 111, 123, 125, 125, 127, 130, 135, 139, 149, 149, 181, 181, 191, 194, 200, 200, 234, 237, 239, 261, 299, 300, 302, 304], "ζ = 1": [22, 23, 36, 45, 59, 60, 70, 80, 83, 88, 88, 96, 107, 110, 123, 124, 129, 135, 139, 150, 150, 157, 181, 183, 192, 194, 196, 197, 235, 236, 240, 264, 274, 276, 308, 313]}, "(0, 0, ζ)": {"ζ = 0": [0, 0, 0, 43, 59, 61, 67, 82, 83, 88, 95, 95, 112, 118, 119, 124, 130, 131, 139, 150, 150, 155, 181, 182, 192, 194, 197, 198, 235, 236, 240, 263, 275, 276, 308, 311], "ζ = 1/4*": [18, 18, 33, 42, 59, 61, 68, 82, 82, 88, 93, 96, 107, 118, 123, 126, 128, 133, 139, 145, 148, 158, 178, 183, 192, 194, 198, 199, 234, 237, 240, 264, 275, 276, 307, 312], "ζ = 1/2": [26, 26, 40, 53, 58, 63, 64, 80, 84, 88, 90, 96, 107, 118, 121, 124, 129, 135, 139, 144, 149, 156, 176, 183, 192, 194, 198, 201, 233, 237, 240, 264, 275, 276, 306, 312]}}, "density_of_states": {"bin_width_cm-1": 20, "percent_of_modes": [0, 2, 5, 10, 11, 10, 15, 7, 3, 12, 1, 8, 0, 4, 4, 6]}, "mean_frequency_cm-1": 154, "mean_frequency_by_element_cm-1": {"Cu": 131, "Hf": 118, "Te": 124, "Se": 161, "S": 261}, "debye_temperature_of_the_mean_frequency_K": 295, "widest_gap_cm-1": 32, "branch_groups": [{"branches": 22, "range_cm-1": [0, 161], "kinetic_energy_percent": {"Cu": 40, "Te": 24, "Hf": 23, "Se": 10}}, {"branches": 6, "range_cm-1": [174, 201], "kinetic_energy_percent": {"Cu": 43, "Se": 42, "Te": 12}}, {"branches": 3, "range_cm-1": [233, 242], "kinetic_energy_percent": {"Se": 41, "S": 28, "Cu": 16, "Hf": 14}}, {"branches": 1, "range_cm-1": [261, 266], "kinetic_energy_percent": {"S": 82, "Cu": 15}}, {"branches": 4, "range_cm-1": [274, 315], "kinetic_energy_percent": {"S": 90}}], "zero_point_energy_meV_per_atom": 28.6, "vibrational_free_energy_meV_per_atom": {"50 K": 28, "100 K": 23, "200 K": 1, "298 K": -31, "600 K": -175, "1000 K": -424}, "vibrational_entropy_J_per_K_mol_atoms": {"50 K": 4.7, "100 K": 13.6, "200 K": 27.3, "298 K": 36.5, "600 K": 53.4, "1000 K": 66.0}, "isochoric_heat_capacity_J_per_K_mol_atoms": {"50 K": 8.7, "100 K": 16.8, "200 K": 22.2, "298 K": 23.6, "600 K": 24.6, "1000 K": 24.8}, "isochoric_specific_heat_at_298_K_J_per_g_K": 0.26, "mean_on_site_force_constant_N_per_m": {"Cu": 74, "Hf": 191, "Te": 128, "Se": 140, "S": 137}, "rms_displacement_along_one_axis_at_298_K_Å": {"Cu": 0.117, "Hf": 0.089, "Te": 0.088, "Se": 0.101, "S": 0.097}, "rms_displacement_along_one_axis_at_0_K_Å": {"Cu": 0.05, "Hf": 0.033, "Te": 0.036, "Se": 0.042, "S": 0.05}, "rms_displacement_by_axis_at_298_K_Å": {"Cu": {"a": 0.12, "b": 0.118, "c": 0.116}, "Hf": {"a": 0.086, "b": 0.088, "c": 0.092}, "Te": {"a": 0.089, "b": 0.089, "c": 0.087}, "Se": {"a": 0.1, "b": 0.104, "c": 0.098}, "S": {"a": 0.097, "b": 0.092, "c": 0.104}}}, "ground_state": {"method": "r²SCAN", "program": "dft", "energy_above_hull_meV_per_atom": 60, "magnetic_order": "none"}, "notes_on_the_results": {"notes": ["The zone's boundary is listed only where a wave doubles the cell. The softest mode there has 32% of its kinetic energy on Te, 30% on Hf, 23% on Cu and 12% on Se, and moves the atoms mostly along c."]}, "run_times": {"this_property": ["r²SCAN single point, 97 runs: from 19 s (12 atoms, 216 k-points) to 2.0 min (24 atoms, 108 k-points) on 16 vCPUs, summing to 95 min.", "r²SCAN DFPT permittivity and Born charges with their ground state (12 atoms, 150 k-points, further k-points of its own for the field's response): 88 s on 16 vCPUs (AMD EPYC).", "phonopy, phonon spectrum and thermal properties from given force constants (12 atoms): 4 s on 4 vCPUs (AMD EPYC).", "phonopy, phonon density of states from given force constants (12 atoms): 3 s on 4 vCPUs (AMD EPYC).", "phonopy, phonon dispersion from given force constants (12 atoms): 2 s on 4 vCPUs (AMD EPYC).", "Together these used 26 vCPU-hours."]}}